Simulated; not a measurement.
{"formula": "K2Sn(NH2)6", "space_group": "R-3", "property": "Seebeck coefficient against doping and temperature", "of": {"carriers": "holes"}, "method": {"name": "Boltzmann equation at a constant relaxation time, on HSE06's bands with spin–orbit coupling, as our own script fitted them to its levels and r²SCAN's", "program": "The DFT code and BoltzTraP2 26.3.1", "known_error": "In our only tests with gaps over 1 eV in r²SCAN, on three oxides and TiCoSb, whose gaps reach 2.2 eV, it fell short of all 14 measured coefficients, typically by a third."}, "notes": ["BoltzTraP2 interpolated the bands from 65 k-points that symmetry leaves distinct, and misses further points near the edges by about 1 meV.", "Each mass is that of one parabolic band with as many holes and the same conductivity or Seebeck coefficient.", "The values without an axis are for grains of all orientations side by side.", "While one sign of carrier conducts, the coefficient depends on how the relaxation time changes with energy, and not on its length. The second set of values has scattering in proportion to the density of states, which in doped crystals missed measurements by more, nearly always falling short, and sometimes had the wrong sign.", "Doping only moves the Fermi level in the static crystal's bands, which is crude at 10²¹ per cm³. Phonon drag and polarons are left out, and whether the crystal can be so doped or so heated isn't calculated.", "The remaining notes are on the crystal's structure and ground state.", "The gap in r²SCAN is typically 20 to 30% too narrow, by our tests."], "caution": "Some of these results are doubtful; see the notes after them.", "values": {"net_doping_per_cm3": [1e+18, 1e+19, 1e+20, 1e+21], "seebeck_coefficient_microvolt_per_K": {"300 K": [777, 578, 380, 184], "600 K": [813, 615, 416, 215], "900 K": [831, 633, 434, 233]}, "seebeck_coefficient_with_scattering_by_density_of_states_microvolt_per_K": {"300 K": [731, 533, 336, 147], "600 K": [794, 596, 397, 198], "900 K": [835, 637, 439, 241]}, "seebeck_coefficient_by_axis_microvolt_per_K": {"a": {"300 K": [783, 585, 387, 191], "600 K": [820, 622, 423, 222], "900 K": [833, 634, 436, 234]}, "c": {"300 K": [767, 569, 370, 171], "600 K": [800, 602, 404, 201], "900 K": [829, 630, 432, 232]}}, "conductivity_over_relaxation_time_1e18_per_ohm_m_s": {"300 K": [0.0038, 0.038, 0.37, 3.5], "600 K": [0.0024, 0.024, 0.24, 2.2], "900 K": [0.0017, 0.017, 0.17, 1.6]}, "conductivity_over_relaxation_time_by_axis_1e18_per_ohm_m_s": {"a": {"300 K": [0.0034, 0.034, 0.34, 3.2], "600 K": [0.0023, 0.023, 0.23, 2.2], "900 K": [0.0017, 0.017, 0.16, 1.6]}, "c": {"300 K": [0.0045, 0.045, 0.44, 4.0], "600 K": [0.0025, 0.025, 0.25, 2.3], "900 K": [0.0017, 0.017, 0.17, 1.6]}}, "fermi_level_below_the_valence_band_top_eV": {"300 K": [-0.18, -0.12, -0.06, 0.01], "600 K": [-0.41, -0.29, -0.17, -0.04], "900 K": [-0.65, -0.47, -0.29, -0.11]}, "conductivity_mass_in_electron_masses": {"300 K": [7.5, 7.5, 7.5, 8.1], "600 K": [12, 12, 12, 13], "900 K": [17, 17, 17, 18]}, "seebeck_mass_in_electron_masses": {"300 K": [9.0, 9.0, 8.9, 8.3], "600 K": [6.0, 6.0, 5.9, 5.5], "900 K": [4.6, 4.6, 4.5, 4.2]}, "highest_power_factor_over_relaxation_time_1e10_W_per_m_K2_s": {"300 K": 12, "600 K": 10, "900 K": 8.5}, "doping_at_that_power_factor_per_cm3": {"300 K": 1e+21, "600 K": 1e+21, "900 K": 1e+21}, "seebeck_coefficient_at_that_power_factor_microvolt_per_K": {"300 K": 184, "600 K": 215, "900 K": 233}, "gap_of_these_bands_eV": 3.84}, "structure": {"cell": {"a": 6.317, "c": 20.026}, "sites": [["K", "6c", 0, 0, 0.178], ["Sn", "3a", 0, 0, 0], ["N", "18f", 0.003, 0.2795, 0.0657], ["H", "18f", 0.0421, 0.7636, 0.2957], ["H", "18f", 0.0692, 0.5534, 0.2584]], "relaxed_in": "r²SCAN", "starting_structure": "a calculated one from the Materials Project"}, "ground_state": {"method": "r²SCAN", "program": "dft", "energy_above_hull_meV_per_atom": 0, "magnetic_order": "none"}, "notes_on_the_results": {"notes": ["The holes are so heavy that they may hop rather than move in bands, which the calculation assumes.", "The bands are r²SCAN's, corrected by a fit to HSE06's own levels at 45 k-points. Near the edges the fit misses a point that is left out of it by about 1 meV, on average.", "The bands have a gap of 3.84 eV, against a gap of 2.96 eV in r²SCAN with spin–orbit coupling.", "Within 0.3 eV of their top, the valence bands have maxima at Γ (one valley, shared by 2 bands).", "The highest power factor is sought among the dopings of 10¹⁷ to 10²¹ per cm³ that give the coefficient the carriers' own sign, and leave the Fermi level within 0.5 eV of the gap. At 300, 600 and 900 K it is still rising at one of those limits."]}, "run_times": {"this_property": ["r²SCAN+SOC single point with band energies, 4 runs (21 atoms, 50 k-points): from 6 s (bands at 5 k-points) to 16 s (bands at 39 k-points) on 16 vCPUs, summing to 42 s.", "Gaussian-process model of a hybrid's correction to the bands, 3 runs: 1 to 2 s each on 4 vCPUs (AMD EPYC), summing to 4 s.", "HSE06+SOC single point with band energies, 2 runs (21 atoms, 25 k-points, light settings): 80 s (bands at 18 k-points) and 1.7 min (bands at 22 k-points) on 16 vCPUs (AMD EPYC).", "BoltzTraP2, band interpolation and Boltzmann transport (21 atoms, 6 bands, 65 irreducible k-points): 5 s on 4 vCPUs (AMD EPYC).", "BoltzTraP2, band interpolation and search for valleys (21 atoms, 6 bands, 65 irreducible k-points): 3 s on 4 vCPUs (AMD EPYC).", "Together these used 61 vCPU-minutes."]}}